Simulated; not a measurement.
{"formula": "MoO2Cl2", "space_group": "Pmm2", "property": "refractive index and optical absorption", "method": {"name": "r²SCAN+rVV10 by independent particles, moved to HSE06's gap, without excitons, local fields, phonons or spin–orbit coupling", "program": "dft", "known_error": "In our tests on 54 crystals with direct gaps over 1.2 eV, it missed the refractive index measured below the gap by 3% on average, while Abbe numbers were about a quarter too high, and absorption near the edge was often only half the measured."}, "notes": ["Local fields would lower the index and the absorption most for light polarised perpendicular to its layers. In our tests on four layered semiconductors, that index less the one within the layers was 0.2 to 0.6 too high, so a large birefringence may be half the real one, and a small one many times too small or of the wrong sign.", "The onsets share the error of HSE06's gap. In our tests on 25 oxides of early transition metals to which it gave 2 to 4 eV, HSE06 missed the measured gap, mostly an edge of absorption, by 0.4 eV on average, and was usually too wide.", "Coordinates of k are in the reciprocal axes of the conventional cell.", "The remaining notes are on the crystal's structure and ground state.", "The crystal lies 40 meV per atom above another structure of this formula, one built by analogy with a form of MoO₂Br₂, in space group Cc.", "The gap in r²SCAN+rVV10 is typically 20 to 30% too narrow, by our tests."], "values": {"refractive_index_at_long_wavelengths": 2.25, "electronic_permittivity": 5.06, "refractive_index_at_589_nm": 2.69, "refractive_index_at_589_nm_by_polarisation": {"along a": 2.89, "along b": 3.04, "along c": 2.04}, "birefringence_at_long_wavelengths": 0.446, "birefringence_at_589_nm": 1.002, "abbe_number": null, "onset_of_direct_absorption_at_1_per_μm_eV": 2.37, "onset_above_band_gap_eV": 0.02, "onset_of_direct_absorption_at_10_per_μm_eV": 2.39, "direct_absorption_at_589_nm_per_μm": 0, "efficiency_of_an_ideal_solar_cell_0.5_μm_thick_by_direct_absorption_percent": 15.0}, "structure": {"cell": {"a": 3.706, "b": 7.973, "c": 4.017}, "sites": [["Mo", "1a", 0, 0, 0], ["O", "1a", 0, 0, 0.4217], ["O", "1c", 0.5, 0, 0.9257], ["Cl", "2g", 0, 0.2841, 0.8987]], "relaxed_in": "r²SCAN+rVV10", "starting_structure": "a calculated one from the Alexandria database"}, "ground_state": {"method": "r²SCAN+rVV10", "program": "dft", "energy_above_hull_meV_per_atom": 40, "magnetic_order": "none"}, "notes_on_the_results": {"notes": ["Every transition is moved up by 0.59 eV, which makes the least direct gap 2.37 eV, as in HSE06. The band gap in HSE06 is 2.34 eV, and without phonons nothing is absorbed between the two.", "The transition across r²SCAN+rVV10's least direct gap, at the zone-boundary point k = (0, 0.5, 0.5), is weak: its Kane energy 2|p|²/m is 0.73 eV, as a mean over polarisations (0.00 along a, 2.2 along b and 0.00 along c). No transition at that point up to 3.0 eV higher has a mean Kane energy of 1 eV. But absorption is strong just above that gap, so the transition across the least direct gap doesn't describe the edge.", "Some polarisation reaches 1 per μm at 2.37 eV, and at 3.54 eV all of them do, a spread of 1.17 eV. By axis, it is first reached at 2.66 eV along a, 2.37 eV along b and 3.54 eV along c.", "Up to 9 eV, the mean ε₂, smoothed by 0.1 eV, has peaks of 9.0 at 2.9 eV, 4.4 at 4.2 eV, 3.6 at 5.2 eV and 3.7 at 7.5 eV.", "The mean index rises by 0.3744 from 656 to 486 nm, for an Abbe number of 4.5, which doesn't count, since the crystal absorbs at or near those wavelengths.", "Sunlight (AM1.5G) offers 8.3 mA/cm² above the band gap of 2.34 eV, of which a film 500 nm thick on a mirror, with no reflection at its front, absorbs 8.0. With only the radiative loss of a perfect absorber with that gap, a film's efficiency would be 15.0%."]}, "run_times": {"this_property": ["HSE06 single point with band energies (5 atoms, 72 k-points, bands at 6 k-points): 9 s on 16 vCPUs (Intel Xeon).", "r²SCAN+rVV10 single point with independent-particle optics (5 atoms, 144 k-points, 72-point k-mesh for the optics, 48 bands, k·p interpolation between the k-points): 32 s on 4 vCPUs (Intel Xeon).", "r²SCAN+rVV10 single point with independent-particle optics (5 atoms, 144 k-points, 1 k-point for the optics, 15 empty bands): 22 s on 4 vCPUs (Intel Xeon).", "Together these used 6.0 vCPU-minutes."]}}